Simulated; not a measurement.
{"material": "amorphous Be₀.₈Hf₀.₂O₁.₂ on GaN", "family": "amorphous insulators on GaN and silicon carbide", "design": {"channel": "GaN", "host": "Be", "guest": "Hf", "share": 0.2, "nitrogen": 0}, "what": "one cell of amorphous Be₀.₈Hf₀.₂O₁.₂", "formula": "Be48Hf12O72", "method": "Quenched from the melt with the learned potential PET-MAD, which also gave the vibrations, and relaxed with its cell in r²SCAN (our DFT code). The gap with vibrations is from one snapshot, so its difference from the gap at rest is noisy. A gap is at Γ. It passes over one filled level for every 20 anions, and up to as many empty ones that are spread over fewer than ten atoms. The optical permittivity is from r²SCAN in VASP.", "check_against_measurements": {"summary": "Barriers for holes were compared with 18 photoemission values from three groups, mostly of simple oxides on GaN. A change of insulator within one group's values was 0.63 eV off, against 1.03 eV for predicting no change, but among the metal oxides alone it was hardly better than predicting no change. Barriers for electrons failed the same check (1.6 eV off, no better than no change), and oxynitrides, the interface's own dipole and the other properties are unchecked.", "properties": {"barrier for holes": {"bar": "missed, with an error in a change of 0.63 eV, where 0.5 was allowed and predicting no change gives 1.03", "least_change_taken_as_resolved": "0.65 eV"}}, "failed": {"barrier for electrons": "an error in a change of 1.63 eV, against a bar of 0.50 and 1.60 for predicting no change"}}, "known_limit": "Against 12 measured cases on GaN and SiC, ten of this method's conduction edges were within about 0.8 eV, as often high as low. MgO's was about 3 eV too low, and that of an oxide of Al and Ti 1.5 eV too high. So a change in the barrier for electrons between insulators was no better than predicting none.", "caveats": ["By our own rule, a cell is partly crystallised if its cations' strongest Bragg peak is over half a perfect crystal's. Glassy ones have 0.15 to 0.4 of it, and some lie between.", "The hybrid's gaps of these glasses can miss those of real films by about 2 eV either way. Silica's is 9.9 eV against a measured 8.9 (Afanas'ev and Stesmans, 2000), and MgO's barriers on GaN are 2.3 eV for holes and 0.1 for electrons, against a measured 1.2 and 2.8 (Supardan and colleagues, 2019)."], "quench_ps": 15.0, "partly_crystallised": false, "density_g_cm3": 4.67, "optical_permittivity_zz": 3.076, "gap_ev": {"r2scan": 5.163, "hse06": 6.319, "dielectric_dependent_pbe0": 7.813, "dielectric_dependent_pbe0_with_vibrations": 7.491}, "cations": {"Be": {"anions_around": 3.562, "median_bond_angstrom": 1.598}, "Hf": {"anions_around": 6.75, "median_bond_angstrom": 2.126}}, "largest_force_left_ev_angstrom": 0.025, "structure_from_learned_potential": {"lattice_angstrom": [[10.986, 0.0, 0.0], [0.0, 10.986, 0.0], [0.0, 0.0, 10.986]], "sites_fractional": [["O", 0.1523, 0.3122, 0.9764], ["O", 0.3184, 0.5141, 0.1161], ["O", 0.1318, 0.6654, 0.9711], ["Be", 0.2043, 0.9726, 0.1911], ["Be", 0.2698, 0.4051, 0.2269], ["Hf", 0.8867, 0.0593, 0.1653], ["O", 0.4777, 0.3398, 0.0615], ["O", 0.9709, 0.4691, 0.0437], ["Be", 0.085, 0.8236, 0.5295], ["O", 0.2248, 0.0661, 0.0652], ["Be", 0.2248, 0.2355, 0.8714], ["Hf", 0.0447, 0.0918, 0.6656], ["O", 0.9394, 0.2404, 0.632], ["Be", 0.7283, 0.3262, 0.1142], ["Hf", 0.5723, 0.32, 0.6846], ["O", 0.496, 0.5314, 0.9251], ["Be", 0.005, 0.7271, 0.9714], ["Be", 0.4805, 0.2383, 0.9557], ["O", 0.0545, 0.2259, 0.1667], ["Be", 0.634, 0.4435, 0.48], ["Be", 0.041, 0.3272, 0.2642], ["Be", 0.3962, 0.4844, 0.839], ["O", 0.6118, 0.9484, 0.8095], ["Be", 0.2304, 0.1035, 0.4285], ["O", 0.028, 0.8687, 0.4148], ["O", 0.4999, 0.1678, 0.5975], ["Be", 0.3416, 0.1769, 0.2963], ["O", 0.8887, 0.0214, 0.5477], ["O", 0.8022, 0.7903, 0.6659], ["O", 0.8234, 0.7103, 0.4257], ["O", 0.4997, 0.3687, 0.4923], ["O", 0.3773, 0.9499, 0.8853], ["O", 0.0608, 0.5409, 0.4477], ["O", 0.2916, 0.4971, 0.5215], ["O", 0.1317, 0.4403, 0.2334], ["Hf", 0.1581, 0.4948, 0.0318], ["O", 0.8566, 0.5685, 0.6061], ["Be", 0.7543, 0.5128, 0.695], ["Hf", 0.961, 0.2851, 0.0024], ["Be", 0.4864, 0.748, 0.3675], ["Hf", 0.6662, 0.5729, 0.9672], ["O", 0.7293, 0.3971, 0.9905], ["Be", 0.4338, 0.239, 0.4999], ["Be", 0.0977, 0.0008, 0.0195], ["O", 0.2774, 0.0464, 0.3044], ["O", 0.6348, 0.9575, 0.5334], ["O", 0.7211, 0.1577, 0.6493], ["O", 0.9467, 0.3357, 0.3686], ["O", 0.6817, 0.0936, 0.2031], ["Be", 0.3659, 0.5029, 0.638], ["O", 0.5373, 0.56, 0.162], ["Be", 0.991, 0.0061, 0.4346], ["Hf", 0.7617, 0.9676, 0.6732], ["O", 0.5048, 0.0966, 0.0221], ["Be", 0.434, 0.3057, 0.1883], ["Be", 0.5448, 0.625, 0.6027], ["O", 0.914, 0.9991, 0.7871], ["O", 0.3153, 0.2166, 0.4358], ["Be", 0.8923, 0.5791, 0.1283], ["O", 0.9245, 0.0955, 0.34], ["O", 0.3911, 0.4277, 0.2987], ["Be", 0.4711, 0.9413, 0.7751], ["O", 0.1691, 0.7136, 0.5669], ["O", 0.6723, 0.1455, 0.4139], ["Be", 0.8306, 0.7005, 0.5638], ["O", 0.1466, 0.1746, 0.7766], ["O", 0.289, 0.8586, 0.2], ["O", 0.462, 0.8909, 0.3983], ["Be", 0.4545, 0.4788, 0.0567], ["Be", 0.1764, 0.5812, 0.5111], ["O", 0.7537, 0.3639, 0.4952], ["O", 0.985, 0.0918, 0.9961], ["Be", 0.2236, 0.6509, 0.87], ["Be", 0.1686, 0.7815, 0.6853], ["O", 0.5837, 0.2616, 0.8545], ["Hf", 0.8781, 0.5026, 0.4319], ["O", 0.6231, 0.5105, 0.6197], ["Be", 0.8714, 0.0703, 0.908], ["O", 0.6651, 0.3473, 0.235], ["Be", 0.6321, 0.2152, 0.2883], ["O", 0.352, 0.1991, 0.9025], ["Be", 0.8426, 0.7129, 0.78], ["Be", 0.2643, 0.7371, 0.2575], ["Be", 0.1881, 0.2043, 0.1092], ["O", 0.2626, 0.5195, 0.8685], ["O", 0.6197, 0.756, 0.2892], ["O", 0.5162, 0.9511, 0.1905], ["O", 0.7778, 0.998, 0.9975], ["Hf", 0.8478, 0.208, 0.4692], ["O", 0.4384, 0.8696, 0.6584], ["O", 0.3794, 0.6722, 0.3136], ["O", 0.8133, 0.9004, 0.2477], ["Be", 0.5162, 0.865, 0.5347], ["Be", 0.4107, 0.5593, 0.2359], ["O", 0.1132, 0.0781, 0.4968], ["Be", 0.6534, 0.4912, 0.237], ["Be", 0.6809, 0.6804, 0.3987], ["O", 0.6758, 0.537, 0.3754], ["O", 0.4853, 0.1893, 0.2592], ["Hf", 0.6502, 0.9496, 0.3236], ["Be", 0.253, 0.8865, 0.8734], ["O", 0.7499, 0.3744, 0.7454], ["Be", 0.0137, 0.8851, 0.8108], ["O", 0.2626, 0.7622, 0.7889], ["O", 0.413, 0.403, 0.7256], ["O", 0.2879, 0.2665, 0.191], ["O", 0.1335, 0.6876, 0.2635], ["O", 0.8411, 0.2147, 0.8662], ["O", 0.4236, 0.6274, 0.6739], ["O", 0.7551, 0.6085, 0.8167], ["O", 0.6249, 0.7554, 0.0306], ["Be", 0.3793, 0.7524, 0.6996], ["Be", 0.8258, 0.2514, 0.72], ["Be", 0.6178, 0.11, 0.5442], ["O", 0.0832, 0.8898, 0.6678], ["Be", 0.7175, 0.3096, 0.8787], ["O", 0.568, 0.7194, 0.5019], ["O", 0.9311, 0.7156, 0.0872], ["Hf", 0.6116, 0.9391, 0.9943], ["O", 0.9356, 0.5779, 0.2663], ["O", 0.0497, 0.9413, 0.1643], ["O", 0.8341, 0.236, 0.1182], ["O", 0.1215, 0.9155, 0.9062], ["O", 0.9539, 0.76, 0.8446], ["Be", 0.3572, 0.0739, 0.9701], ["Be", 0.5346, 0.0928, 0.1615], ["O", 0.7447, 0.5791, 0.1397], ["Hf", 0.964, 0.7773, 0.2615], ["Be", 0.6277, 0.6881, 0.1637], ["Be", 0.3808, 0.4287, 0.4363], ["Be", 0.0805, 0.5599, 0.3037], ["Be", 0.3861, 0.9308, 0.276]]}, "structure_after_r2scan": {"lattice_angstrom": [[10.828, 0.022, 0.194], [0.022, 11.017, 0.01], [0.194, 0.01, 11.11]], "sites_fractional": [["O", 0.1404, 0.3289, 0.9466], ["O", 0.3193, 0.5102, 0.1143], ["O", 0.1285, 0.668, 0.9736], ["Be", 0.203, 0.9681, 0.189], ["Be", 0.2692, 0.4059, 0.2219], ["Hf", 0.888, 0.0633, 0.167], ["O", 0.4841, 0.3386, 0.0636], ["O", 0.9689, 0.4733, 0.0475], ["Be", 0.0849, 0.8238, 0.5305], ["O", 0.2269, 0.0621, 0.0668], ["Be", 0.2261, 0.239, 0.8628], ["Hf", 0.0492, 0.0914, 0.6652], ["O", 0.9425, 0.2387, 0.629], ["Be", 0.7274, 0.3268, 0.1141], ["Hf", 0.5744, 0.3178, 0.6836], ["O", 0.5023, 0.5287, 0.9255], ["Be", 0.001, 0.7316, 0.9748], ["Be", 0.4805, 0.239, 0.9578], ["O", 0.0578, 0.2293, 0.1593], ["Be", 0.6315, 0.442, 0.48], ["Be", 0.04, 0.3286, 0.2574], ["Be", 0.4033, 0.493, 0.8356], ["O", 0.6136, 0.9456, 0.8107], ["Be", 0.2318, 0.1022, 0.427], ["O", 0.0299, 0.8664, 0.416], ["O", 0.4973, 0.1675, 0.5997], ["Be", 0.3445, 0.1773, 0.2979], ["O", 0.8903, 0.0211, 0.547], ["O", 0.8073, 0.7902, 0.6652], ["O", 0.8218, 0.7116, 0.4253], ["O", 0.4974, 0.3682, 0.4915], ["O", 0.3748, 0.9518, 0.8844], ["O", 0.0619, 0.5387, 0.4433], ["O", 0.2889, 0.4947, 0.5269], ["O", 0.1296, 0.4408, 0.2284], ["Hf", 0.1587, 0.4953, 0.027], ["O", 0.856, 0.5681, 0.6023], ["Be", 0.7537, 0.5129, 0.6938], ["Hf", 0.9576, 0.2909, 0.9969], ["Be", 0.4846, 0.748, 0.3671], ["Hf", 0.6709, 0.5726, 0.9699], ["O", 0.7352, 0.3946, 0.9891], ["Be", 0.4322, 0.2388, 0.504], ["Be", 0.0962, 0.0025, 0.0198], ["O", 0.2776, 0.0477, 0.3017], ["O", 0.6352, 0.9562, 0.5338], ["O", 0.7207, 0.1571, 0.6478], ["O", 0.9468, 0.3339, 0.3658], ["O", 0.6844, 0.095, 0.2059], ["Be", 0.361, 0.5, 0.6419], ["O", 0.537, 0.559, 0.1614], ["Be", 0.9932, 0.0044, 0.4349], ["Hf", 0.7619, 0.9669, 0.6722], ["O", 0.5059, 0.0949, 0.0236], ["Be", 0.4396, 0.3057, 0.1902], ["Be", 0.5429, 0.6236, 0.6022], ["O", 0.9112, 0.0012, 0.7874], ["O", 0.3171, 0.2138, 0.4366], ["Be", 0.8934, 0.5806, 0.1311], ["O", 0.9296, 0.0947, 0.3396], ["O", 0.3869, 0.4276, 0.2993], ["Be", 0.4727, 0.9391, 0.7766], ["O", 0.1626, 0.7097, 0.5691], ["O", 0.6721, 0.1441, 0.4147], ["Be", 0.8313, 0.7004, 0.562], ["O", 0.161, 0.1684, 0.7658], ["O", 0.2911, 0.8578, 0.2026], ["O", 0.4591, 0.8903, 0.4004], ["Be", 0.4565, 0.4765, 0.0558], ["Be", 0.1734, 0.5788, 0.5115], ["O", 0.7508, 0.3609, 0.497], ["O", 0.9854, 0.0962, 0.9943], ["Be", 0.223, 0.6577, 0.8723], ["Be", 0.1626, 0.7784, 0.6857], ["O", 0.5835, 0.2626, 0.8534], ["Hf", 0.8774, 0.4994, 0.431], ["O", 0.6215, 0.5095, 0.6192], ["Be", 0.8715, 0.0728, 0.9091], ["O", 0.6629, 0.348, 0.236], ["Be", 0.6336, 0.2146, 0.2899], ["O", 0.3487, 0.2022, 0.9115], ["Be", 0.8428, 0.7141, 0.7793], ["Be", 0.2644, 0.7365, 0.2587], ["Be", 0.193, 0.1904, 0.1249], ["O", 0.2695, 0.5304, 0.8686], ["O", 0.6197, 0.7543, 0.2892], ["O", 0.5181, 0.952, 0.1923], ["O", 0.7774, 0.9985, 0.9993], ["Hf", 0.8498, 0.2056, 0.4702], ["O", 0.4408, 0.8676, 0.6617], ["O", 0.378, 0.6712, 0.3148], ["O", 0.8142, 0.9034, 0.2532], ["Be", 0.5162, 0.8637, 0.5354], ["Be", 0.4089, 0.5584, 0.236], ["O", 0.1144, 0.0737, 0.4955], ["Be", 0.6536, 0.4914, 0.2384], ["Be", 0.6793, 0.6797, 0.398], ["O", 0.6748, 0.5356, 0.3757], ["O", 0.4877, 0.1888, 0.259], ["Hf", 0.6488, 0.9517, 0.3253], ["Be", 0.2492, 0.8912, 0.8684], ["O", 0.7521, 0.3747, 0.7437], ["Be", 0.009, 0.8885, 0.8132], ["O", 0.2574, 0.7664, 0.7872], ["O", 0.4123, 0.4026, 0.7283], ["O", 0.2896, 0.2648, 0.1927], ["O", 0.1331, 0.6871, 0.2621], ["O", 0.8418, 0.2156, 0.8638], ["O", 0.4201, 0.6252, 0.6771], ["O", 0.7557, 0.6076, 0.8145], ["O", 0.6277, 0.7535, 0.0325], ["Be", 0.3773, 0.7519, 0.7006], ["Be", 0.8283, 0.2513, 0.7192], ["Be", 0.6167, 0.1079, 0.5453], ["O", 0.0822, 0.89, 0.6675], ["Be", 0.7175, 0.3109, 0.8766], ["O", 0.5654, 0.7184, 0.5018], ["O", 0.9282, 0.7201, 0.0932], ["Hf", 0.6122, 0.936, 0.9944], ["O", 0.9337, 0.5774, 0.2677], ["O", 0.0511, 0.9434, 0.1629], ["O", 0.8352, 0.2384, 0.1217], ["O", 0.1165, 0.9188, 0.9058], ["O", 0.9493, 0.7628, 0.849], ["Be", 0.3562, 0.0742, 0.9714], ["Be", 0.5382, 0.0923, 0.161], ["O", 0.7455, 0.5772, 0.1408], ["Hf", 0.9606, 0.7755, 0.2666], ["Be", 0.6287, 0.6865, 0.1645], ["Be", 0.3774, 0.4268, 0.4369], ["Be", 0.0802, 0.5596, 0.3007], ["Be", 0.3859, 0.9318, 0.2765]]}, "run_times": ["r²SCAN and HSE06 on the channel's crystal in our DFT code (4 atoms): 11 s on 16 vCPUs (Intel Xeon).", "melt, quench and vibrations of the glass with PET-MAD, 6 runs (132 atoms): 2,787 to 2,950 s each on 4 vCPUs (AMD EPYC).", "r²SCAN relaxation of the glass in our DFT code, 6 runs (132 atoms): 144 to 952 s each on 16 vCPUs (AMD EPYC, Intel Xeon).", "levels of the glass in our DFT code, once with HSE06 and twice with dielectric-dependent PBE0, 6 runs (132 atoms): 293 to 838 s each on 16 vCPUs (AMD EPYC, Intel Xeon).", "melt and quench of the insulator on the channel with PET-MAD, 10 runs (320 atoms): 1,112 to 2,140 s each on 16 vCPUs (AMD EPYC, Intel Xeon).", "r²SCAN relaxation of the stack in our DFT code, 10 runs (410 atoms): 346 to 1,168 s each on 16 vCPUs (AMD EPYC, Intel Xeon)."]}